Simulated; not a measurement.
{"title": "The residual resistivity of amorphous Ti72C18N10", "composition, at.%": {"Ti": 72.1, "C": 17.9, "N": 10.0}, "series": ["The residual resistivity of amorphous Ti–C–N with Ti:C about 4:1", "The residual resistivity of amorphous Ti–C–N with about 10 at.% N"], "method": "The Kubo–Greenwood formula, summed by our own script on the levels and velocities of plane-wave PAW DFT in VASP 6.6.1, in r²SCAN, PBEsol and LDA, all on structures that PBEsol relaxed at 520 eV on 2×2×2 k-points. Each method has one self-consistent run on each cell, on 8 other inequivalent k-points, at 400 eV, with a Gaussian smearing of 0.1 eV and the PBE PAW datasets C, N and Ti_pv. The runs have no spin, and no moments were tried. A periodic cell conducts perfectly by itself, so each one's conductivity, as a mean over directions, was summed with an added scattering rate η of 0.1 to 0.5 eV (a Lorentzian's half width), and fitted to 1/(ρ + aη) + cη. The result is the cells' mean ρ, and the extrapolation is our own. The atoms are at rest, so it leaves out phonons, as well as grain boundaries, surfaces, spin–orbit coupling and localisation beyond the cell.", "structures found by": "Three glasses of 140 atoms in a cube were quenched on the learned potential PET-MAD-XS, which has no spin, with every mass set to 40 u. Each random packing was held at 4200 K for 4 ps, cooled to 1260 K at a fixed volume, in 5 or 20 ps, and then further at zero pressure. The learned potential PET-MAD relaxed its atoms, and PBEsol then relaxed those and its volume. That is a far faster quench than any real one, and a deposited film may be less dense, differently ordered, partly crystalline or of several phases.", "our tests": "We haven't tested the size of the glass's cell, or the speed of its quench.", "lab check": "This method missed its lab check on glasses. r²SCAN (or PBEsol, for one with moments) was off by a factor of 1.5 on average, where our limit for passing is 1.35, against the measured resistivities of 14 amorphous alloys of transition metals with Si, Al or N. It was too low for 12 of them, and sevenfold too low for the richest in Si. It also put two of Ti with Si in the wrong order, among three pairs that differ only in composition. All were of two elements, only one had N, and none had Cu, Ru, Rh, Ir, B, C, O or two transition metals.", "results": {"r²SCAN": {"the residual resistivity, in µΩ·cm": 214, "the same from each cell alone, µΩ·cm": [221, 200, 220], "the same from η of 0.2 to 0.6 eV, µΩ·cm": 211, "states at the Fermi level, per eV and atom": 0.79}, "PBEsol": {"the residual resistivity, in µΩ·cm": 194, "the same from each cell alone, µΩ·cm": [199, 183, 200], "the same from η of 0.2 to 0.6 eV, µΩ·cm": 192, "states at the Fermi level, per eV and atom": 0.9}, "LDA": {"the residual resistivity, in µΩ·cm": 189, "the same from each cell alone, µΩ·cm": [194, 179, 194], "the same from η of 0.2 to 0.6 eV, µΩ·cm": 187, "states at the Fermi level, per eV and atom": 0.92}}, "the methods' range, as % of their mean": 13, "each element's rough share of the states at the Fermi level within the atoms' spheres, in r²SCAN, %": {"Ti": 98, "C": 2, "N": 1}, "the relaxed cells, in PBEsol": {"density, g/cm³": 4.74, "shortest and typical distance from an atom of the first element to the nearest of the second, Å": {"N–N": [2.59, 3.26], "N–C": [2.61, 3.02], "N–Ti": [1.9, 2.01], "C–C": [2.72, 3.08], "C–Ti": [1.98, 2.06], "Ti–Ti": [2.42, 2.67]}}, "the first cell": {"vectors, Å": [[12.311, 0.0, 0.0], [0.0, 12.311, 0.0], [0.0, 0.0, 12.311]], "atoms, Å": [["C", 6.04, 3.73, 8.67], ["C", 1.73, 9.03, 8.74], ["C", 10.03, 10.55, 6.28], ["C", 4.91, 1.19, 1.79], ["C", 9.84, 11.91, 3.26], ["C", 10.39, 4.48, 1.28], ["C", 7.75, 8.79, 4.5], ["C", 9.67, 3.92, 4.06], ["C", 1.44, 4.17, 6.2], ["C", 0.68, 10.5, 5.4], ["C", 4.31, 0.43, 5.55], ["C", 11.51, 1.83, 5.94], ["C", 6.03, 6.48, 3.18], ["C", 4.06, 2.85, 10.4], ["C", 2.93, 7.28, 6.42], ["C", 9.53, 8.12, 2.32], ["C", 6.29, 3.71, 4.38], ["C", 1.03, 0.04, 9.99], ["C", 8.24, 3.6, 6.96], ["C", 5.75, 3.76, 0.54], ["C", 6.19, 0.21, 8.8], ["C", 7.93, 1.67, 1.28], ["C", 0.23, 1.97, 1.31], ["C", 10.64, 6.64, 11.66], ["C", 10.83, 11.67, 0.37], ["N", 5.79, 10.89, 0.23], ["N", 0.64, 4.41, 11.75], ["N", 2.31, 10.87, 1.32], ["N", 11.2, 9.01, 9.9], ["N", 2.9, 4.27, 2.59], ["N", 6.83, 11.4, 3.94], ["N", 1.14, 9.63, 11.68], ["N", 9.08, 1.13, 8.6], ["N", 2.65, 1.56, 7.89], ["N", 3.93, 9.93, 10.58], ["N", 10.97, 1.71, 10.87], ["N", 8.61, 7.08, 6.27], ["N", 3.18, 5.02, 8.49], ["N", 2.86, 8.15, 2.87], ["Ti", 6.36, 10.41, 2.17], ["Ti", 9.26, 5.14, 11.89], ["Ti", 2.46, 8.52, 10.64], ["Ti", 0.41, 10.34, 9.89], ["Ti", 10.36, 9.96, 8.31], ["Ti", 8.89, 12.03, 7.14], ["Ti", 7.91, 2.62, 5.09], ["Ti", 11.56, 8.29, 2.34], ["Ti", 3.5, 10.08, 3.04], ["Ti", 7.0, 7.01, 11.06], ["Ti", 4.33, 2.19, 0.04], ["Ti", 7.48, 2.97, 12.07], ["Ti", 4.08, 3.21, 8.31], ["Ti", 9.75, 5.91, 2.63], ["Ti", 1.71, 4.17, 4.17], ["Ti", 11.88, 5.8, 0.89], ["Ti", 2.71, 7.05, 8.46], ["Ti", 9.41, 2.59, 9.99], ["Ti", 4.68, 4.89, 3.69], ["Ti", 11.74, 11.14, 3.75], ["Ti", 0.19, 10.57, 0.98], ["Ti", 0.09, 2.94, 9.96], ["Ti", 4.11, 10.64, 6.0], ["Ti", 9.54, 7.78, 4.46], ["Ti", 10.12, 1.46, 4.43], ["Ti", 9.68, 10.4, 1.71], ["Ti", 5.62, 4.34, 10.83], ["Ti", 10.47, 6.99, 7.08], ["Ti", 6.27, 10.64, 7.78], ["Ti", 11.58, 3.49, 2.79], ["Ti", 7.57, 5.05, 3.67], ["Ti", 11.58, 3.91, 5.57], ["Ti", 9.96, 2.36, 7.26], ["Ti", 3.4, 10.27, 8.67], ["Ti", 5.2, 8.46, 9.6], ["Ti", 4.39, 0.51, 7.68], ["Ti", 6.01, 9.69, 4.83], ["Ti", 6.53, 0.03, 5.73], ["Ti", 8.41, 9.1, 6.58], ["Ti", 9.06, 5.14, 5.82], ["Ti", 2.65, 1.42, 9.92], ["Ti", 5.89, 1.84, 10.08], ["Ti", 3.41, 5.18, 6.41], ["Ti", 1.16, 4.75, 8.14], ["Ti", 4.02, 4.73, 1.02], ["Ti", 7.17, 1.94, 7.82], ["Ti", 7.91, 4.51, 8.9], ["Ti", 10.65, 4.65, 8.34], ["Ti", 12.01, 8.23, 11.61], ["Ti", 9.82, 7.5, 9.92], ["Ti", 6.69, 5.53, 1.18], ["Ti", 2.07, 6.24, 2.58], ["Ti", 4.6, 7.45, 1.98], ["Ti", 11.49, 9.13, 5.84], ["Ti", 4.12, 11.73, 1.06], ["Ti", 0.08, 7.83, 8.69], ["Ti", 5.02, 0.03, 3.56], ["Ti", 9.28, 7.91, 0.32], ["Ti", 5.15, 5.76, 8.7], ["Ti", 8.05, 12.18, 9.85], ["Ti", 11.98, 5.62, 10.44], ["Ti", 1.57, 0.37, 1.94], ["Ti", 11.27, 3.12, 0.03], ["Ti", 6.2, 2.74, 2.34], ["Ti", 6.31, 4.44, 6.52], ["Ti", 7.46, 7.97, 2.59], ["Ti", 3.81, 7.49, 4.59], ["Ti", 4.94, 8.04, 7.0], ["Ti", 2.44, 11.18, 11.45], ["Ti", 5.09, 2.35, 5.25], ["Ti", 11.0, 0.39, 9.27], ["Ti", 10.98, 0.74, 1.94], ["Ti", 7.97, 0.42, 2.92], ["Ti", 1.28, 8.88, 3.99], ["Ti", 4.97, 9.12, 12.18], ["Ti", 1.87, 9.14, 6.65], ["Ti", 0.51, 1.57, 4.31], ["Ti", 7.75, 9.36, 9.57], ["Ti", 2.77, 2.2, 5.92], ["Ti", 7.64, 10.24, 12.01], ["Ti", 10.18, 10.45, 11.11], ["Ti", 2.19, 8.82, 1.03], ["Ti", 9.04, 3.16, 2.11], ["Ti", 1.85, 6.21, 12.12], ["Ti", 11.62, 12.02, 6.37], ["Ti", 3.4, 2.3, 2.82], ["Ti", 2.72, 4.42, 10.47], ["Ti", 8.74, 10.7, 4.51], ["Ti", 5.36, 11.38, 10.51], ["Ti", 9.43, 0.8, 12.1], ["Ti", 7.59, 7.02, 8.06], ["Ti", 6.53, 0.44, 0.51], ["Ti", 1.59, 12.06, 7.96], ["Ti", 6.8, 7.01, 5.23], ["Ti", 2.17, 11.87, 4.84], ["Ti", 0.06, 0.61, 11.8], ["Ti", 4.33, 6.63, 11.44], ["Ti", 11.92, 6.32, 4.0], ["Ti", 1.62, 3.48, 0.97], ["Ti", 0.98, 6.43, 6.04], ["Ti", 0.68, 2.21, 7.34]]}, "notes_on_the_results": {"doubts": ["A glass began to crystallise in its first quench, and was cooled again faster."]}, "run_times": ["melting and quenching, on the learned potential PET-MAD-XS, 3 runs (140 atoms): 1,154 to 1,524 s each on 4 vCPUs (AMD EPYC, Intel Xeon).", "relaxations with the learned potential PET-MAD, and not DFT, 3 runs (140 atoms): 26 to 49 s each on 4 vCPUs (AMD EPYC).", "PBEsol relaxation, in VASP, 5 runs (140 atoms): 493 to 5,086 s each on 32 vCPUs (AMD EPYC, Intel Xeon).", "r²SCAN single point with optical matrix elements, in VASP, 3 runs (140 atoms): 1,171 to 1,695 s each on 32 vCPUs (AMD EPYC, Intel Xeon).", "PBEsol single point with optical matrix elements, in VASP, 3 runs (140 atoms): 1,064 to 1,871 s each on 32 vCPUs (AMD EPYC).", "LDA single point with optical matrix elements, in VASP, 3 runs (140 atoms): 827 to 1,305 s each on 32 vCPUs (AMD EPYC, Intel Xeon)."]}